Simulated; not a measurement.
{"formula": "SiSeS", "space_group": "P2_1/c", "property": "electric field gradients and quadrupole couplings", "method": {"name": "r²SCAN+rVV10", "program": "dft", "known_error": "In our tests on 74 crystals, 83 quadrupole couplings of various elements lay typically 10% from the measured ones, and within 25% four times in five, though small ones can be far off."}, "notes": ["The gradients are for atoms at rest. Vzz is the tensor's principal value of largest size. A coupling is the size of eQVzz/h, for the isotope's tabulated quadrupole moment Q (Stone, IAEA, INDC(NDS)-0833, 2021).", "The remaining notes are on the crystal's structure and ground state.", "The gap in r²SCAN+rVV10 is typically 20 to 30% too narrow, by our tests."], "structure": {"cell": {"a": 6.657, "b": 7.685, "c": 6.173, "beta": 108.12}, "sites": [["Si", "4e", 0.1267, 0.1316, 0.1242], ["Se", "4e", 0.2684, 0.129, 0.5122], ["S", "4e", 0.2099, 0.6148, 0.5143]], "relaxed_in": "r²SCAN+rVV10", "starting_structure": "a calculated one, made by putting other elements into a structure from the Materials Project or the Crystallography Open Database and relaxing it with the learned potential PET-OMat"}, "values": {"sites": {"Si": {"Vzz_1e21_V_per_m2": 0.59, "asymmetry": 0.8}, "Se": {"Vzz_1e21_V_per_m2": -33.9, "asymmetry": 0.54}, "S": {"Vzz_1e21_V_per_m2": -12.9, "asymmetry": 0.65, "Vzz_axis": "at 89° to its shortest bond (to Si)", "isotope": "33S", "quadrupole_coupling_size_MHz": 21.6, "highest_NQR_line_MHz": 11.5}}}, "ground_state": {"method": "r²SCAN+rVV10", "program": "dft", "energy_above_hull_meV_per_atom": 5, "magnetic_order": "none"}, "notes_on_the_results": {"notes": ["By Löwdin's projections, S's p orbital along the axis of Vzz holds 1.75 electrons, and the two across it 1.39 each on average. These counts move charge from anions to cations, so they compare only between sites with like neighbours, and to about 0.03 electron. In our tests such counts followed large changes of a gradient, but not always those of about 10%."]}, "run_times": {"this_property": ["r²SCAN+rVV10 single point with electric field gradients (12 atoms, 144 k-points): 6 s on 16 vCPUs (AMD EPYC).", "r²SCAN+rVV10 single point (12 atoms, 144 k-points): 7 s on 16 vCPUs (AMD EPYC).", "Together these used 3.5 vCPU-minutes."]}}